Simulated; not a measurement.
{"formula": "C17H14Cl2O4", "space_group": "P-1", "property": "electric field gradients and quadrupole couplings", "method": {"name": "r²SCAN+rVV10", "program": "dft", "known_error": "In our tests on 74 crystals, 83 quadrupole couplings of various elements lay typically 10% from the measured ones, and within 25% four times in five, though small ones can be far off."}, "notes": ["The gradients are for atoms at rest. Vzz is the tensor's principal value of largest size. A coupling is the size of eQVzz/h, for the isotope's tabulated quadrupole moment Q (Stone, IAEA, INDC(NDS)-0833, 2021). A site's number counts its element's sites in the structure's order.", "Our tests had no ²H. Where water or a CH₃, NH₃ or NH₄ group turns, a measured coupling is an average, and can be far smaller.", "The remaining notes are on the crystal's structure and ground state.", "In a crystal of molecules, the gap in r²SCAN+rVV10 was typically 35 to 45% narrower than by G₀W₀ in our tests."], "caution": "Some of these results are doubtful; see the notes after them.", "values": {"sites": {"C1": {"Vzz_1e21_V_per_m2": 4.13, "asymmetry": 0.91}, "C2": {"Vzz_1e21_V_per_m2": 2.5, "asymmetry": 0.21}, "C3": {"Vzz_1e21_V_per_m2": -2.24, "asymmetry": 0.68}, "C4": {"Vzz_1e21_V_per_m2": 2.63, "asymmetry": 0.19}, "C5": {"Vzz_1e21_V_per_m2": -2.21, "asymmetry": 0.69}, "C6": {"Vzz_1e21_V_per_m2": 2.76, "asymmetry": 0.07}, "C7": {"Vzz_1e21_V_per_m2": 2.62, "asymmetry": 0.24}, "C8": {"Vzz_1e21_V_per_m2": 2.81, "asymmetry": 0.03}, "C9": {"Vzz_1e21_V_per_m2": 3.94, "asymmetry": 0.97}, "C10": {"Vzz_1e21_V_per_m2": 2.85, "asymmetry": 0.07}, "C11": {"Vzz_1e21_V_per_m2": 2.79, "asymmetry": 0.29}, "C12": {"Vzz_1e21_V_per_m2": 2.75, "asymmetry": 0.32}, "C13": {"Vzz_1e21_V_per_m2": 2.43, "asymmetry": 0.22}, "C14": {"Vzz_1e21_V_per_m2": 0.81, "asymmetry": 0.08}, "C15": {"Vzz_1e21_V_per_m2": 0.46, "asymmetry": 0.85}, "C16": {"Vzz_1e21_V_per_m2": 2.81, "asymmetry": 0.1}, "C17": {"Vzz_1e21_V_per_m2": 0.84, "asymmetry": 0.14}, "H1": {"Vzz_1e21_V_per_m2": 2.87, "asymmetry": 0.06, "isotope": "2H", "quadrupole_coupling_size_MHz": 0.198, "highest_NQR_line_MHz": 0.152}, "H2": {"Vzz_1e21_V_per_m2": 2.86, "asymmetry": 0.06, "isotope": "2H", "quadrupole_coupling_size_MHz": 0.198, "highest_NQR_line_MHz": 0.151}, "H3": {"Vzz_1e21_V_per_m2": 2.87, "asymmetry": 0.07, "isotope": "2H", "quadrupole_coupling_size_MHz": 0.199, "highest_NQR_line_MHz": 0.152}, "H4": {"Vzz_1e21_V_per_m2": 2.85, "asymmetry": 0.07, "isotope": "2H", "quadrupole_coupling_size_MHz": 0.197, "highest_NQR_line_MHz": 0.151}, "H5": {"Vzz_1e21_V_per_m2": 2.79, "asymmetry": 0.06, "isotope": "2H", "quadrupole_coupling_size_MHz": 0.193, "highest_NQR_line_MHz": 0.148}, "H6": {"Vzz_1e21_V_per_m2": 2.78, "asymmetry": 0.01, "isotope": "2H", "quadrupole_coupling_size_MHz": 0.192, "highest_NQR_line_MHz": 0.144}, "H7": {"Vzz_1e21_V_per_m2": 2.92, "asymmetry": 0.07, "isotope": "2H", "quadrupole_coupling_size_MHz": 0.201, "highest_NQR_line_MHz": 0.155}, "H8": {"Vzz_1e21_V_per_m2": 2.79, "asymmetry": 0.03, "isotope": "2H", "quadrupole_coupling_size_MHz": 0.193, "highest_NQR_line_MHz": 0.146}, "H9": {"Vzz_1e21_V_per_m2": 2.78, "asymmetry": 0.03, "isotope": "2H", "quadrupole_coupling_size_MHz": 0.192, "highest_NQR_line_MHz": 0.145}, "H10": {"Vzz_1e21_V_per_m2": 2.77, "asymmetry": 0.02, "isotope": "2H", "quadrupole_coupling_size_MHz": 0.192, "highest_NQR_line_MHz": 0.145}, "H11": {"Vzz_1e21_V_per_m2": 2.89, "asymmetry": 0.07, "isotope": "2H", "quadrupole_coupling_size_MHz": 0.2, "highest_NQR_line_MHz": 0.153}, "H12": {"Vzz_1e21_V_per_m2": 2.89, "asymmetry": 0.07, "isotope": "2H", "quadrupole_coupling_size_MHz": 0.2, "highest_NQR_line_MHz": 0.154}, "H13": {"Vzz_1e21_V_per_m2": 2.8, "asymmetry": 0.03, "isotope": "2H", "quadrupole_coupling_size_MHz": 0.194, "highest_NQR_line_MHz": 0.147}, "H14": {"Vzz_1e21_V_per_m2": 2.81, "asymmetry": 0.02, "isotope": "2H", "quadrupole_coupling_size_MHz": 0.194, "highest_NQR_line_MHz": 0.147}, "O1": {"Vzz_1e21_V_per_m2": -12.7, "asymmetry": 0.12, "isotope": "17O", "quadrupole_coupling_size_MHz": 7.84, "highest_NQR_line_MHz": 2.35}, "O2": {"Vzz_1e21_V_per_m2": 16.3, "asymmetry": 0.42, "isotope": "17O", "quadrupole_coupling_size_MHz": 10.1, "highest_NQR_line_MHz": 2.94}, "O3": {"Vzz_1e21_V_per_m2": -13.0, "asymmetry": 0.07, "isotope": "17O", "quadrupole_coupling_size_MHz": 8.06, "highest_NQR_line_MHz": 2.42}, "O4": {"Vzz_1e21_V_per_m2": 16.4, "asymmetry": 0.42, "isotope": "17O", "quadrupole_coupling_size_MHz": 10.2, "highest_NQR_line_MHz": 2.96}, "Cl1": {"Vzz_1e21_V_per_m2": 34.1, "asymmetry": 0.26, "Vzz_axis": "towards a neighbouring C", "isotope": "35Cl", "quadrupole_coupling_size_MHz": 67.3, "highest_NQR_line_MHz": 34.0}, "Cl2": {"Vzz_1e21_V_per_m2": 33.7, "asymmetry": 0.22, "Vzz_axis": "towards a neighbouring C", "isotope": "35Cl", "quadrupole_coupling_size_MHz": 66.5, "highest_NQR_line_MHz": 33.5}}}, "structure": {"cell": {"a": 8.158, "b": 8.243, "c": 11.901, "alpha": 96.17, "beta": 105.11, "gamma": 95.36}, "sites": [["C", "2i", 0.0209, 0.2904, 0.3509], ["C", "2i", 0.0356, 0.458, 0.347], ["C", "2i", 0.1227, 0.8358, 0.5289], ["C", "2i", 0.1413, 0.1943, 0.3288], ["C", "2i", 0.1582, 0.0864, 0.9469], ["C", "2i", 0.1761, 0.53, 0.3168], ["C", "2i", 0.1903, 0.6849, 0.9854], ["C", "2i", 0.2509, 0.5833, 0.0686], ["C", "2i", 0.2663, 0.8462, 0.0039], ["C", "2i", 0.281, 0.2692, 0.299], ["C", "2i", 0.2992, 0.4367, 0.2904], ["C", "2i", 0.3848, 0.6412, 0.1695], ["C", "2i", 0.4001, 0.9079, 0.1016], ["C", "2i", 0.4212, 0.3906, 0.6299], ["C", "2i", 0.4501, 0.5222, 0.2563], ["C", "2i", 0.4581, 0.8043, 0.1844], ["C", "2i", 0.4582, 0.5993, 0.805], ["H", "2i", 0.0621, 0.4709, 0.635], ["H", "2i", 0.0861, 0.6409, 0.9075], ["H", "2i", 0.1243, 0.0633, 0.3321], ["H", "2i", 0.1879, 0.6607, 0.3108], ["H", "2i", 0.1922, 0.4564, 0.0548], ["H", "2i", 0.3075, 0.329, 0.6471], ["H", "2i", 0.3731, 0.1927, 0.2789], ["H", "2i", 0.3562, 0.5305, 0.8308], ["H", "2i", 0.3802, 0.4811, 0.5711], ["H", "2i", 0.3999, 0.6842, 0.7467], ["H", "2i", 0.4587, 0.0342, 0.1135], ["H", "2i", 0.4372, 0.1466, 0.7394], ["H", "2i", 0.4545, 0.3302, 0.1156], ["H", "2i", 0.4777, 0.2994, 0.5835], ["O", "2i", 0.0016, 0.8295, 0.4464], ["O", "2i", 0.1325, 0.7842, 0.6315], ["O", "2i", 0.1473, 0.1406, 0.0411], ["O", "2i", 0.2089, 0.9443, 0.9146], ["Cl", "2i", 0.1067, 0.1915, 0.8244], ["Cl", "2i", 0.3302, 0.9189, 0.5302]], "relaxed_in": "r²SCAN+rVV10", "starting_structure": "a measured one from the Crystallography Open Database"}, "ground_state": {"method": "r²SCAN+rVV10", "program": "dft", "energy_above_hull_meV_per_atom": 235, "magnetic_order": "none"}, "notes_on_the_results": {"notes": ["By Löwdin's projections, Cl1's p orbital along the axis of Vzz holds 1.29 electrons, and the two across it 1.92 each on average; Cl2's p orbital along the axis of Vzz holds 1.30 electrons, and the two across it 1.92 each on average. These counts move charge from anions to cations, so they compare only between sites with like neighbours, and to about 0.03 electron. In our tests such counts followed large changes of a gradient, but not always those of about 10%.", "Where the asymmetry is near 1, Vzz's sign and axis say little."]}, "run_times": {"this_property": ["r²SCAN+rVV10 single point with electric field gradients (74 atoms, 72 k-points): 30 s on 16 vCPUs (AMD EPYC).", "r²SCAN+rVV10 single point (74 atoms, 72 k-points): 99 s on 16 vCPUs (Intel Xeon).", "Together these used 34 vCPU-minutes."]}}